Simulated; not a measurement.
{"formula": "HfMo2Ga2", "space_group": "P4/mbm", "property": "Bader charges", "method": {"name": "r²SCAN, with Bader's analysis of the density", "program": "our DFT code", "known_error": "In our tests on over 100 crystals, our DFT code's and VASP's mean charges of an element differed by 0.01 e in the median, and by about 0.3 e at most, in perchlorates, where our DFT code's match a calculation with all the electrons."}, "notes": ["A Bader charge is not an oxidation state: in a salt it's usually smaller, and in an alloy it also counts how the atoms share the space.", "Our own script averages the atoms' charges, and gives any maximum of the density on a bond between two like atoms of a non-metal or metalloid to those atoms.", "Electrons between the atoms, as in an electride, count as an atom's unless the density has a maximum there.", "The values leave out spin–orbit coupling."], "values": {"mean_charges_e": {"Hf": 1.35, "Mo": -0.08, "Ga": -0.6}, "mean_basin_volumes_Å3": {"Hf": 14.5, "Mo": 18.2, "Ga": 15.0}}, "structure": {"cell": {"a": 6.878, "c": 3.419}, "sites": [["Hf", "2a", 0, 0, 0], ["Mo", "4h", 0.1741, 0.6741, 0.5], ["Ga", "4g", 0.375, 0.875, 0]], "relaxed_in": "r²SCAN", "starting_structure": "a calculated one from the Alexandria database"}, "ground_state": {"method": "r²SCAN", "program": "our DFT code", "energy_above_hull_meV_per_atom": 90, "magnetic_order": "none"}, "run_times": {"this_property": ["Our DFT code, r²SCAN single point with Bader charges (10 atoms, 500 k-points): 54 s on 4 vCPUs (Intel Xeon)."]}}